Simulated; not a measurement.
{"formula": "Tl2LaPuS4", "space_group": "P2/m", "property": "refractive index and optical absorption", "method": {"name": "r²SCAN+rVV10 by independent particles, moved to HSE06's gap, without excitons, local fields, phonons or spin–orbit coupling", "program": "dft", "known_error": "We have no test on magnets, and in our tests on 54 other crystals with direct gaps over 1.2 eV, it missed the refractive index measured below the gap by 3% on average."}, "notes": ["Spin–orbit coupling, which is left out, splits a partly filled f shell, and may change the gap and this spectrum markedly.", "The onsets share the error of HSE06's gap. We have no test on such magnets, and in our tests on four magnetic dioxides of actinides HSE06 missed the measured gap by 0.3 eV on average.", "The remaining notes are on the crystal's structure and ground state.", "A partly filled 5f shell has several states in r²SCAN, and a calculation can end in one that is up to 0.1 eV per atom above the lowest, with another gap and another ranking of the magnetic orders.", "r²SCAN puts the filled 5f levels of plutonium too high and the empty ones too low, so the real gap may be much wider than r²SCAN's.", "With spin–orbit coupling a gap in r²SCAN+rVV10 is usually too narrow, so it needn't be nearer the real one than the gap without.", "r²SCAN+rVV10 can choose the wrong magnetic order, or give one to a crystal that really has none."], "caution": "Some of these results are doubtful; see the notes after them.", "structure": {"cell": {"a": 7.222, "b": 4.198, "c": 7.753, "beta": 108.28}, "sites": [["Tl", "1a", 0, 0, 0], ["Tl", "1e", 0.5, 0.5, 0], ["La", "1f", 0, 0.5, 0.5], ["Pu", "1g", 0.5, 0, 0.5], ["S", "2m", 0.2433, 0, 0.7069], ["S", "2n", 0.2732, 0.5, 0.2967]], "relaxed_in": "r²SCAN+rVV10", "starting_structure": "a calculated one from the Alexandria database"}, "values": {"refractive_index_at_long_wavelengths": 2.44, "electronic_permittivity": 5.94, "refractive_index_at_589_nm": 2.56, "refractive_index_at_589_nm_by_polarisation": {"nearly perpendicular to the ab plane": 2.52, "along b": 2.58, "at 6° from a": 2.58}, "birefringence_at_long_wavelengths": 0.04, "birefringence_at_589_nm": 0.061, "abbe_number": null, "onset_of_direct_absorption_at_1_per_μm_eV": 2.65, "onset_above_band_gap_eV": 0.2, "onset_of_direct_absorption_at_10_per_μm_eV": 3.68, "direct_absorption_at_589_nm_per_μm": 0, "efficiency_of_an_ideal_solar_cell_0.5_μm_thick_by_direct_absorption_percent": 5.9}, "ground_state": {"method": "r²SCAN+rVV10", "program": "dft", "energy_above_hull_meV_per_atom": 9, "magnetic_order": "antiferromagnetic"}, "notes_on_the_results": {"notes": ["Every transition is moved up by 1.59 eV, which makes the least direct gap 2.57 eV, as in HSE06. The band gap in HSE06 is 2.45 eV, and without phonons nothing is absorbed between the two.", "The transition across r²SCAN+rVV10's least direct gap is forbidden or nearly so: its Kane energy 2|p|²/m is under 0.01 eV. The first transition at that point whose mean Kane energy is 1 eV or more lies 2.82 eV higher.", "Some polarisation reaches 1 per μm at 2.60 eV, but from 3.23 to 3.41 eV none does, and only at 3.48 eV do they all. The first polarisation lies along b and the last at 53° from a, 90° apart. In between, the strongest absorption falls back to 0.26 per μm, at 3.03 eV.", "Up to 10 eV, the mean ε₂, smoothed by 0.1 eV, has peaks of 0.24 at 2.9 eV and 12 at 6.0 eV.", "The mean index rises by 0.1238 from 656 to 486 nm, for an Abbe number of 12.6, which doesn't count, since the crystal absorbs at or near those wavelengths.", "Sunlight (AM1.5G) offers 6.8 mA/cm² above the band gap of 2.45 eV, of which a film 500 nm thick on a mirror, with no reflection at its front, absorbs 3.0 by direct transitions. With only the radiative loss of a perfect absorber with that gap, a film's efficiency would be 5.9%. That is as uncertain as the absorption near the edge.", "The shift exceeds the gap that it corrects, so the strength of the absorption near the edge is uncertain. Where that absorption is strong, the index is uncertain too, even at long wavelengths. In a magnet one shift for all transitions is crude, and those within an ion's own shell, which colour many such crystals, are missing. With Tl and Pu, spin–orbit coupling could lower the edge by anything from almost nothing to about 1.2 eV, and no value from this spectrum is corrected for that. If p, d or f levels of Tl and Pu form a band edge, spin–orbit coupling mixes them, which can brighten a weak or forbidden transition, though not one that parity forbids, and can shrink the spread between polarisations. r²SCAN+rVV10 misplaces the f levels of La and Pu, so the transitions from or to them are unreliable.", "A weaker band lies below the main absorption, and the onset at 1 per μm may be either's.", "The remaining notes are on the crystal's structure and ground state.", "The ground state's moments on plutonium are the spins alone, without the orbital moments that spin–orbit coupling brings. The real moments on plutonium, and their order, may be quite different, or they may vanish."]}, "run_times": {"this_property": ["HSE06 single point with band energies (16 atoms, 3×3×3 k-mesh, bands at 5 k-points, spin-polarised): 13 min on 16 vCPUs (Intel Xeon).", "HSE06 single point with band energies (16 atoms, 3×3×3 k-mesh, bands at 5 k-points, spin-polarised): 5.4 min on 32 vCPUs (Intel Xeon).", "PBEsol+U single point, 2 runs (16 atoms, 6 k-points, spin-polarised): 17 to 48 s each on 4 vCPUs (Intel Xeon).", "PBEsol+U search for the lowest filling of the orbitals (16 atoms, 6 k-points, spin-polarised, light settings): 33 s on 4 vCPUs (Intel Xeon).", "r²SCAN+rVV10 single point with independent-particle optics, 2 runs (16 atoms, 105 k-points, spin-polarised): 5.0 min (1 k-point for the optics, 73 empty bands) and 24 min (128 empty bands, k·p interpolation between the k-points) on 16 vCPUs (Intel Xeon).", "Together these used 14 vCPU-hours."]}}